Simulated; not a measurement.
{"formula": "Ba2Ni", "space_group": "P6_3mc", "property": "orbital make-up of the electronic states", "method": {"name": "r²SCAN+rVV10, with Löwdin's projections of the states", "program": "our DFT code", "known_error": "In our tests on 61 crystals, our DFT code and VASP agreed within 0.05 eV on a centre and 1 point on a share nine times in ten, but another choice of orbitals often changes a share by 10 to 60% of itself, and typically moves a centre by 0.1 eV, or by 0.3 for an early metal's d and 0.7 for a metal's p."}, "notes": ["Our DFT code projects the states on free atoms' orbitals, made orthogonal by Löwdin's method, and our own script averages over energy, so counts and shares are approximate.", "A shell's centre is the mean energy of the middle 80% of its filled states, over all its element's atoms, and its marks are the means around their 10% and 90% points. Its count includes its share of the bonds, so a formally empty shell has one too.", "Energies are from the Fermi level, and states are counted down to −12 eV, or −17 for Ba 5p. A shell may have gaps between its marks, so its centre is a mean and needn't be a level. Weight in a distant band can pull a mark far out, and the centre too.", "Densities of states are of both spins, and are converged to about 5%, except beside narrow peaks and in dips. Those at the Fermi level are averaged over about 0.1 eV, so beside a steep edge they take in its tail.", "The rest of the states lies in shells that aren't named, such as most elements' outer s, or in no orbital, as between the atoms. Most metals' empty p shells aren't projected on, so their neighbours' counts and shares take in part of that weight.", "The empty d shell of Ba is projected on for the shares, and not for the counts.", "The d shell of Ba is wide enough to take in part of the neighbours' states, so its weight at the Fermi level can be too high.", "These states are calculated without spin–orbit coupling, which would split Ba 5p."], "structure": {"cell": {"a": 4.441, "c": 14.592}, "sites": [["Ba", "2a", 0, 0, 0], ["Ba", "2b", "1/3", "2/3", 0.2268], ["Ni", "2b", "1/3", "2/3", 0.6133]], "relaxed_in": "r²SCAN+rVV10", "starting_structure": "a calculated one from the Open Quantum Materials Database"}, "values": {"filled_shells": {"Ba 5p": {"electrons_per_atom": 6.0, "centre_eV": -14.07, "lower_mark_eV": -14.4, "upper_mark_eV": -13.9}, "Ni 3d": {"electrons_per_atom": 9.2, "centre_eV": -1.37, "lower_mark_eV": -1.6, "upper_mark_eV": -1.2}}, "states_at_the_fermi_level_per_eV_per_atom": 0.45, "mean_states_per_eV_per_atom_in_ranges_from_the_fermi_level": {"−1.5 to 0 eV": 2.18, "−0.3 to 0 eV": 0.41, "0 to 0.3 eV": 0.61, "0 to 1.5 eV": 1.32}, "shares_at_the_fermi_level_percent": {"Ba 5d": 65, "Ni 3d": 6, "the rest": 29}, "states_at_the_fermi_level_per_eV_per_atom_of_its_element": {"Ba 5d": 0.44, "Ni 3d": 0.075}}, "ground_state": {"method": "r²SCAN+rVV10", "program": "our DFT code", "energy_above_hull_meV_per_atom": 111, "magnetic_order": "none"}, "notes_on_the_results": {"notes": ["Within 1.5 eV of the Fermi level the density of states, per eV and atom and averaged over about 0.1 eV, is highest (8.58) at −1.35 eV. It stays above half of that from −1.53 to −1.18 eV, which reaches beyond those 1.5 eV. Within 1.5 eV of the Fermi level it is lowest (0.41) at −0.15 eV.", "The remaining notes are on the crystal's structure and ground state.", "Another structure of this formula, one from Alexandria in space group C2/m, lies 69 meV per atom below the crystal."]}, "run_times": {"this_property": ["Our DFT code, r²SCAN+rVV10 single point with density of states, 2 runs (6 atoms, 243 k-points, 1,445-point k-mesh for the density of states): 12 to 33 s each on 16 vCPUs.", "Of these, the runs added for the analysis of the shells (methods run: r²SCAN+rVV10) used 3.2 vCPU-minutes.", "Of these, the runs added for the analysis of the Fermi level (methods run: r²SCAN+rVV10) used 8.8 vCPU-minutes.", "A calculation may also rest on runs that weren't added for it."]}}